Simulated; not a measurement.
{"formula": "Cs2LiVCl6", "space_group": "P-3m1", "property": "Bader charges", "method": {"name": "r²SCAN+U+rVV10 (U = 1 eV on V), with Bader's analysis of the density", "program": "our DFT code", "known_error": "In our tests on over 100 crystals, our DFT code's and VASP's mean charges of an element differed by 0.01 e in the median, and by about 0.3 e at most, in perchlorates, where our DFT code's match a calculation with all the electrons."}, "notes": ["A Bader charge is not an oxidation state: in a salt it's usually smaller, and in an alloy it also counts how the atoms share the space.", "Our own script averages the atoms' charges, and gives any maximum of the density on a bond between two like atoms of a non-metal or metalloid to those atoms.", "The remaining notes are on the crystal's structure and ground state.", "In our tests on five chlorides and bromides, the gap in r²SCAN with a U was up to 1.5 eV too narrow.", "r²SCAN+U+rVV10 can choose the wrong magnetic order, or give one to a crystal that really has none."], "structure": {"cell": {"a": 7.132, "c": 5.997}, "sites": [["Cs", "2d", "1/3", "2/3", 0.2432], ["Li", "1a", 0, 0, 0], ["V", "1b", 0, 0, 0.5], ["Cl", "6i", 0.157, 0.843, 0.7346]], "relaxed_in": "r²SCAN+U+rVV10 (U = 1 eV on V)", "starting_structure": "a calculated one, made by putting other elements into a structure from the Materials Project or the Crystallography Open Database and relaxing it with the learned potential PET-OMat"}, "values": {"mean_charges_e": {"Cs": 0.88, "Li": 0.9, "V": 1.77, "Cl": -0.74}, "mean_basin_volumes_Å3": {"Cs": 36.0, "Li": 3.4, "V": 9.2, "Cl": 29.9}}, "ground_state": {"method": "r²SCAN+U+rVV10", "program": "our DFT code", "energy_above_hull_meV_per_atom": 0, "magnetic_order": "antiferromagnetic"}, "run_times": {"this_property": ["Our DFT code, r²SCAN+U+rVV10 single point with Bader charges (20 atoms, 90 k-points, spin-polarised): 56 s on 16 vCPUs (AMD EPYC)."]}}